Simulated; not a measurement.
{"formula": "InAsSe3", "space_group": "C2/m", "property": "lattice thermal conductivity", "of": {"temperature_K": 300}, "method": {"name": "the phonons' Boltzmann equation by relaxation times, with three-phonon and isotope scattering, and wave-like tunnelling between branches, on forces from r²SCAN+rVV10", "program": "The DFT code and phono3py 4.13, with our own scripts for the force constants", "known_error": "In our tests near 300 K, some in PBEsol, crystals that were too anharmonic for this method or had imaginary modes came out at 0.3 to 4 times the measured value."}, "notes": ["The crystal is taken as perfectly ordered, and any mixing of its elements on one kind of site, as in a solid solution, would usually lower the conductivity, and greatly if their masses differ widely.", "An element's sites are numbered in the order in which the structure lists them.", "Wavevectors q are in the reciprocal axes of the conventional cell."], "caution": "Some of these results are doubtful; see the notes after them.", "structure": {"cell": {"a": 16.908, "b": 3.679, "c": 10.614, "beta": 117.26}, "sites": [["In", "4i", 0.1568, 0, 0.3894], ["As", "4i", 0.441, 0, 0.2337], ["Se", "4i", 0.1451, 0, 0.9233], ["Se", "4i", 0.3182, 0, 0.4097], ["Se", "4i", 0.4313, 0, 0.8148]], "relaxed_in": "r²SCAN+rVV10", "starting_structure": "a calculated one from the Alexandria database"}, "values": {"conductivity_W_per_m_K": null}, "ground_state": {"method": "r²SCAN+rVV10", "program": "dft", "energy_above_hull_meV_per_atom": 102, "magnetic_order": "none"}, "notes_on_the_results": {"notes": ["The conductivity isn't settled, since the fitted force constants give imaginary phonons, among them a long sound wave of 3i cm⁻¹ at q = (0, 1/13, 0) (in the Brillouin zone of C2/m), moving the atoms mostly along c, with 55% of its kinetic energy on Se (20% on Se2 and 19% on Se3), 30% on In and 16% on As, which may be the fit's error or a real instability.", "With the imaginary modes simply left out, phono3py gives 2.2 W/(m K) at 300 K, as a mean over directions, with principal values from 0.38 to 5.4. That is by relaxation times and tunnelling, and without four-phonon scattering. It may be far off, and counts as no value. In our test in DFT, five real crystals with modes of up to 110i cm⁻¹ came out at 0.3 to 1.9 times their measured conductivities.", "Its harmonic spectrum, by frozen waves, leaves it unsettled whether any mode is imaginary.", "The remaining notes are on the crystal's structure and ground state.", "In r²SCAN+rVV10, a gap as narrow as this crystal's is often half the real one, or less."]}, "run_times": {"this_property": ["Drawing of randomly displaced supercells: 1 s on 4 vCPUs (Intel Xeon).", "r²SCAN+rVV10 single point, 146 runs: from 10 s (30 atoms, 21 k-points) to 2.0 min (50 atoms, 28 k-points) on 16 vCPUs, summing to 93 min.", "r²SCAN DFPT permittivity and Born charges with their ground state (10 atoms, 144 k-points, further k-points of its own for the field's response): 2.6 min on 16 vCPUs (Intel Xeon).", "phono3py, harmonic phonons, after a fit of force constants to given forces (10 atoms, 798 q-points): 73 s on 16 vCPUs (Intel Xeon).", "phono3py, phonon Boltzmann transport by relaxation times with three-phonon scattering, after a fit of force constants to given forces (10 atoms, 798 q-points): 2.7 min on 16 vCPUs (AMD EPYC).", "Together these used 27 vCPU-hours."]}}